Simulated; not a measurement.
{"formula": "UNi4P2", "space_group": "P4_2/mnm", "property": "band gap", "method": {"name": "HSE06, without phonons or spin–orbit coupling", "program": "dft", "known_error": "In our tests HSE06 closed several narrow gaps, of up to 0.3 eV, and an optical one of 0.75 eV. A zero can also be false where the real crystal has a lower symmetry."}, "notes": ["The run keeps the crystal's symmetry, so it could miss a gap that needs orbitals or charges to order.", "The remaining notes are on the crystal's structure and ground state.", "A partly filled 5f shell has several states in r²SCAN, and a calculation can end in one that is up to 0.1 eV per atom above the lowest, with another gap and another ranking of the magnetic orders. In our tests, r²SCAN's volumes for metals with moments on uranium ran from 4% too small to 7% too large.", "DFT can miss strong correlation in the 5f bands of uranium, so the real states at the Fermi level may be quite different.", "r²SCAN can give a metal moments that are too large, or that the real one lacks, and can choose the wrong order."], "caution": "The crystal's structure or ground state is in some doubt; see the notes after the results.", "values": {"band_gap_eV": 0.0}, "structure": {"cell": {"a": 7.042, "c": 3.628}, "sites": [["U", "2a", 0, 0, 0], ["Ni", "8i", 0.1603, 0.588, 0], ["P", "4f", 0.2799, 0.2799, 0]], "relaxed_in": "r²SCAN", "starting_structure": "a calculated one from the Materials Project"}, "ground_state": {"method": "r²SCAN", "program": "dft", "energy_above_hull_meV_per_atom": 0, "band_gap_eV": 0.0, "band_gap_with_spin_orbit_eV": 0.0, "magnetic_order": "antiferromagnetic"}, "notes_on_the_results": {"notes": ["The remaining notes are on the crystal's structure and ground state.", "The ground state's moments on uranium are the spins alone, without the orbital moments that spin–orbit coupling brings. The real moments on uranium, and their order, may be quite different, and in many such metals they vanish."]}, "run_times": {"this_property": ["HSE06 single point with band energies, 2 runs (14 atoms, 108 k-points, spin-polarised): 17 min (bands at 12 k-points) and 20 min (bands at 13 k-points) on 16 vCPUs (AMD EPYC).", "PBEsol+U single point, 3 runs (14 atoms, 12 k-points, spin-polarised): 9 to 19 s each on 4 vCPUs, summing to 43 s.", "PBEsol+U search for the lowest filling of the orbitals (14 atoms, 12 k-points, spin-polarised, light settings): 48 s on 4 vCPUs (Intel Xeon 6975P-C).", "Together these used 9.9 vCPU-hours."]}}